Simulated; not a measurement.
{"formula": "Sr3LaSb3", "space_group": "Cc", "property": "relaxed structure and formation energy", "method": {"name": "r²SCAN+rVV10", "program": "dft", "known_error": "On compounds with a large volume per atom in our tests, it missed measured formation enthalpies by 0.06 eV per atom and volumes by 1.7% on average. Its competing phases and elements may have used one too. Put on one zero, their energies agreed within 0.13 meV per atom in nine of ten, but about one magnetic run in fifty ended in another state."}, "notes": ["A learned potential took the relaxation's first steps, and DFT finished it. No distortion of lower symmetry was looked for, except any that an order of spins or orbitals brings, so the crystal may be unstable against one.", "The values with spin–orbit coupling rest on a further run, with no atom moved. All the others leave it out.", "The hull is built from a list of measured and predicted phases of these elements, in the same method. Most of those were relaxed by a learned potential and then loosely by DFT, which in a few left the potential's cell as it was.", "A label such as Sr1 counts that element's sites, in the structure's order.", "Our list of phases has no other structure of this formula, so none was compared.", "Without spin–orbit coupling, a narrow gap in r²SCAN+rVV10 of a compound of Sb, Te, Hg or Tl can be too wide as well as too narrow.", "With spin–orbit coupling a gap in r²SCAN+rVV10 is usually too narrow, so it needn't be nearer the real one than the gap without."], "structure": {"cell": {"a": 9.898, "b": 13.92, "c": 8.588, "beta": 125.17}, "sites": [["Sr", "4a", 0, 0.0012, 0], ["Sr", "4a", 0.1034, 0.2484, 0.2178], ["Sr", "4a", 0.3127, 0.1803, 0.8502], ["La", "4a", 0.0679, 0.4281, 0.8566], ["Sb", "4a", 0.2404, 0.3809, 0.6058], ["Sb", "4a", 0.3189, 0.0602, 0.4861], ["Sb", "4a", 0.428, 0.3103, 0.2265]], "relaxed_in": "r²SCAN+rVV10", "before_relaxation": {"source": "a guess, made by putting other elements into another crystal's structure, and relaxing or resizing it with learned potentials", "space_group": "Cc", "cell": {"a": 9.942, "b": 13.976, "c": 8.63, "beta": 125.15}, "sites": [["Sr", "4a", 0, 0.0026, 0], ["Sr", "4a", 0.1033, 0.2488, 0.221], ["Sr", "4a", 0.3101, 0.1801, 0.8499], ["La", "4a", 0.0681, 0.4284, 0.8585], ["Sb", "4a", 0.2398, 0.3816, 0.6085], ["Sb", "4a", 0.3198, 0.0598, 0.4883], ["Sb", "4a", 0.4259, 0.3092, 0.2258]]}}, "values": {"formation_energy_eV_per_atom": -1.364, "energy_above_hull_meV_per_atom": 0, "cohesive_energy_eV_per_atom": 4.0, "band_gap_eV": 0.97, "gap_is_direct": false, "least_direct_gap_eV": 1.07, "density_g_per_cm3": 5.27, "volume_Å3_per_atom": 34.54, "magnetic_order": "none", "formation_energy_with_spin_orbit_eV_per_atom": -1.366, "band_gap_with_spin_orbit_eV": 0.81, "least_direct_gap_with_spin_orbit_eV": 0.9, "dimensions_of_bonding": 3, "is_polar": true, "nearest_neighbours_Å": {"La–Sb": 3.22, "Sr–Sb": 3.28}, "neighbours": {"Sr1, Sr2 and Sr3": "6 Sb at 3.28 to 3.62 Å, 2 Sr at 3.77 to 3.78 Å and 1 La at 3.84 to 3.86 Å", "La": "6 Sb at 3.22 to 3.53 Å and 3 Sr (2 at 3.84 and 1 at 3.86 Å)", "Sb1 and Sb2": "2 La at 3.22 to 3.50 Å and 6 Sr at 3.29 to 3.62 Å", "Sb3": "6 Sr at 3.28 to 3.61 Å and 2 La at 3.52 and 3.53 Å"}, "lowest_mixture_of_other_formulas": [{"formula": "Sr3Sb2", "space_group": "Pnma", "share_of_atoms": 0.714, "formation_energy_eV_per_atom": -1.257, "structure_is_by_analogy": true}, {"formula": "LaSb", "space_group": "Fm-3m", "share_of_atoms": 0.286, "formation_energy_eV_per_atom": -1.52, "structure_is_from": "the Materials Project"}], "energy_above_that_mixture_meV_per_atom": -32}, "notes_on_the_results": {"notes": ["The formation energy is relative to fcc Sr (ferromagnetic in r²SCAN+rVV10, unlike the real metal; the moments lower it by about 8 meV per atom), double hcp La and rhombohedral Sb.", "The relaxed crystal is itself among the listed phases, one built by analogy with a form of Eu₃DySb₃.", "No moments survive from a start with parallel spins.", "The band gap is indirect, from Γ to a point near k = (0.25, 0.58, −0.58). The least direct gap lies at Γ. Here k is in the reciprocal axes of the conventional cell."]}, "run_times": {"relaxation_and_ground_state": ["The learned potential PET-MAD, first guess at the structure, which DFT may not use (14 atoms): 20 s on 4 vCPUs (Intel Xeon).", "r²SCAN+rVV10 single point, 2 runs (14 atoms): 16 s (3×3×3 k-mesh, spin-polarised) and 16 s (90 k-points) on 16 vCPUs (AMD EPYC).", "r²SCAN+rVV10 single point (14 atoms, 3×3×3 k-mesh): 27 s on 4 vCPUs (AMD EPYC).", "r²SCAN+rVV10 relaxation, 2 runs (14 atoms): 11 s (36 k-points, 2 steps) and 19 s (3×3×3 k-mesh, 5 steps) on 16 vCPUs (AMD EPYC).", "r²SCAN+rVV10 single point with band energies, 2 runs (14 atoms, 60 k-points): 17 s (bands at 20 k-points) and 37 s (bands at 85 k-points) on 16 vCPUs (AMD EPYC).", "r²SCAN+rVV10+SOC single point with band energies, 2 runs (14 atoms, 3×3×3 k-mesh): 50 s (bands at 13 k-points) and 60 s (with a search for the band edges over many further k-points) on 16 vCPUs (AMD EPYC).", "Together these used 63 vCPU-minutes."]}}